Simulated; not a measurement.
{"formula": "Sr7Ca2Al3O12F3", "space_group": "P1", "property": "effective masses", "method": {"name": "r²SCAN without spin–orbit coupling or phonons, as the bare bands' conductivity masses, averaged over each edge's carriers at 300 K", "program": "The DFT code and BoltzTraP2 26.3.1", "known_error": "In our tests against HSE06 with spin–orbit coupling, r²SCAN's mean masses were 8% off for the electrons of 12 semiconductors and 13% off for the holes of nine, which were mostly too light."}, "notes": ["A carrier's mass is the harmonic mean over directions.", "The distance to the next band is the least at one k-point, among the states within 0.1 eV of the edge.", "The calculated cell is nearly 3 copies of a smaller one. That folds the bands, so the next band can be the same one, brought from another wavevector.", "The remaining notes are on the crystal's structure and ground state.", "The gap in r²SCAN is typically 20 to 30% too narrow, by our tests."], "values": {"electron_mass_mₑ": 0.44, "electron_masses_by_direction_mₑ": {"at 21° from [11−1]": 0.43, "across that direction": 0.44}, "electron_density_of_states_mass_mₑ": 0.43, "effective_density_of_conduction_states_at_300_K_per_cm3": 7.1e+18, "distance_to_the_next_conduction_band_eV": 0.44, "hole_mass_mₑ": 2.6, "hole_masses_by_direction_mₑ": {"at 24° from the normal to the ac plane": 1.7, "at 21° from a": 3.0, "at 9° from [11−1]": 3.8}, "hole_density_of_states_mass_mₑ": 4.0, "effective_density_of_valence_states_at_300_K_per_cm3": 2e+20, "distance_to_the_next_valence_band_eV": 0.01}, "structure": {"cell": {"a": 6.671, "b": 7.239, "c": 17.315, "alpha": 82.13, "beta": 89.27, "gamma": 63.03}, "sites": [["Sr", "1a", 0, 0, 0], ["Sr", "1a", 0.0033, 1.0014, 0.4964], ["Sr", "1a", 0.1072, 0.442, 0.0276], ["Sr", "1a", 0.221, 0.8863, 0.8055], ["Sr", "1a", 0.337, 0.3307, 0.3297], ["Sr", "1a", 0.3342, 0.3339, 0.8315], ["Sr", "1a", 0.4459, 0.7768, 0.358], ["Sr", "1a", 0.444, 0.4407, 0.5262], ["Sr", "1a", 0.5578, 0.2179, 0.1382], ["Sr", "1a", 0.6667, 0.6641, 0.1654], ["Sr", "1a", 0.668, 0.6681, 0.6638], ["Sr", "1a", 0.7754, 0.1101, 0.6928], ["Sr", "1a", 0.7732, 0.7744, 0.8617], ["Sr", "1a", 0.8913, 0.554, 0.4701], ["Ca", "1a", 0.1123, 0.1105, 0.1928], ["Ca", "1a", 0.2172, 0.2167, 0.64], ["Ca", "1a", 0.5495, 0.5474, 0.9739], ["Ca", "1a", 0.8892, 0.8853, 0.304], ["Al", "1a", 0.1675, 0.6636, 0.1655], ["Al", "1a", 0.1661, 0.666, 0.6651], ["Al", "1a", 0.4945, 0.997, 0.0012], ["Al", "1a", 0.5018, 0.9984, 0.4974], ["Al", "1a", 0.8317, 0.3314, 0.8323], ["Al", "1a", 0.8392, 0.3328, 0.3296], ["O", "1a", 0.0005, 0.708, 0.7475], ["O", "1a", 0.0439, 0.6204, 0.5846], ["O", "1a", 0.0958, 0.1, 0.3404], ["O", "1a", 0.14, 0.4273, 0.1797], ["O", "1a", 0.1959, 0.9009, 0.6504], ["O", "1a", 0.2412, 0.2276, 0.4844], ["O", "1a", 0.288, 0.7074, 0.2467], ["O", "1a", 0.3274, 0.0408, 0.0839], ["O", "1a", 0.3327, 0.6223, 0.082], ["O", "1a", 0.3736, 0.9513, 0.9204], ["O", "1a", 0.4215, 0.4316, 0.6792], ["O", "1a", 0.4745, 0.7651, 0.511], ["O", "1a", 0.5265, 0.2308, 0.9857], ["O", "1a", 0.5711, 0.5607, 0.8207], ["O", "1a", 0.6172, 0.0394, 0.5808], ["O", "1a", 0.6695, 0.9595, 0.4143], ["O", "1a", 0.6768, 0.3704, 0.4129], ["O", "1a", 0.7187, 0.2872, 0.2488], ["O", "1a", 0.7505, 0.763, 0.0156], ["O", "1a", 0.8031, 0.0988, 0.8454], ["O", "1a", 0.8642, 0.5701, 0.3161], ["O", "1a", 0.9119, 0.8974, 0.1543], ["O", "1a", 0.9487, 0.3716, 0.9155], ["O", "1a", 0.9991, 0.2923, 0.7491], ["F", "1a", 0.1615, 0.6719, 0.4123], ["F", "1a", 0.1725, 0.6598, 0.9174], ["F", "1a", 0.4912, 0.0031, 0.7469], ["F", "1a", 0.5032, 0.9979, 0.2485], ["F", "1a", 0.8319, 0.3295, 0.082], ["F", "1a", 0.8427, 0.3284, 0.5831]], "relaxed_in": "r²SCAN", "starting_structure": "a calculated one from the Materials Project"}, "ground_state": {"method": "r²SCAN", "program": "dft", "energy_above_hull_meV_per_atom": 11, "magnetic_order": "none"}, "run_times": {"this_property": ["r²SCAN single point with band energies, 6 runs (54 atoms, 16 k-points): from 76 s (bands at 38 k-points) to 6.1 min (bands at 293 k-points) on 16 vCPUs, summing to 24 min.", "BoltzTraP2, band interpolation and Boltzmann transport (54 atoms, 9 bands, 694 irreducible k-points): 23 s on 4 vCPUs (AMD EPYC).", "Together these used 6.4 vCPU-hours."]}}